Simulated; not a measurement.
{"series": "Capture at the levels of Cd_Si in α-quartz SiO₂", "what_changes": "the charge", "about": "These values are gathered from the members' own records, and the series may have further members that aren't given here. A pair of members is compared in the methods that have both. The methods disagree on it if two put it in opposite orders, each by more than any stated margin, and it's otherwise too close to tell if one is within that margin. Signs are counted likewise. A percentage is null where the mean size is within the margin. Agreement between methods doesn't show that they're right.", "quantities": [{"quantity": "the level above the valence band, in eV", "methods_and_checks": ["DFT, in supercells of 120 to 224 sites, with the screened hybrid HSE06, r²SCAN with 1/ε∞ of exact exchange (DD-r²SCAN), the middle-range hybrid HISS and plain r²SCAN. Each has its own band edges and its own curves, along the line between the two charges' minima. A small v is a vacancy. HSE06's levels passed their lab check, missing 55 measured ones, mostly in Si, Ge and GaN, by 0.13 eV on average (10% of the gap), while HISS's and r²SCAN's failed it. HSE06's differences within a host missed by 0.14 eV, nearly their own mean size, its only three in oxides were about 0.4 eV too shallow, and no gate oxide or silicon nitride was checked."], "members": [{"member": "(+1/0)", "note": "Its own record has further notes. In Cd_Si(+1), Cd has left its site. In Cd_Si(0), Cd has left its site. Its +1 is a form that was reached from a neighbouring charge, 0.87 eV (11% of the gap) under the search's, and other members may have such a form uncounted. The search for starts, in HSE06 or r²SCAN, met a state well under its own lowest Cd_Si(+1), at this charge or another, in which the host had rearranged further or another defect had formed. That state wasn't taken as a start.", "HSE06": 1.38, "DD-r²SCAN": 3.22, "HISS": 2.06, "r²SCAN": 0.63}, {"member": "(0/-1)", "note": "Its own record has further notes. In Cd_Si(0), Cd has left its site.", "HSE06": 2.85, "DD-r²SCAN": 4.12, "HISS": 3.42}, {"member": "(-1/-2)", "note": "Its own record has further notes.", "HSE06": 3.13, "DD-r²SCAN": 5.03, "HISS": 3.85}], "agreement": {"margin": 0.03, "all methods": {"on_each_member's_sign": {"agree": 3, "disagree": 0}, "on_each_pair's_order": {"agree": 3, "disagree": 0}}, "DD-r²SCAN against HSE06": {"on_each_member's_sign": {"agree": 3, "disagree": 0}, "on_each_pair's_order": {"agree": 3, "disagree": 0}, "mean_difference": 1.67, "mean_absolute_difference_as_percent_of_the_mean_size": 68.1, "mean_absolute_difference_in_changes_between_members_as_percent_of_their_mean_size": 36.0}, "HISS against HSE06": {"on_each_member's_sign": {"agree": 3, "disagree": 0}, "on_each_pair's_order": {"agree": 3, "disagree": 0}, "mean_difference": 0.657, "mean_absolute_difference_as_percent_of_the_mean_size": 26.8, "mean_absolute_difference_in_changes_between_members_as_percent_of_their_mean_size": 8.6}}}, {"quantity": "the mean of the two charges' relaxation energies, in eV", "methods_and_checks": ["DFT, in supercells of 120 to 224 sites, with the screened hybrid HSE06, r²SCAN with 1/ε∞ of exact exchange (DD-r²SCAN), the middle-range hybrid HISS and plain r²SCAN. Each has its own band edges and its own curves, along the line between the two charges' minima. A small v is a vacancy. These missed their lab check: 20 in HSE06, mostly in GaN, were too large by 0.17 eV on average (53% of their mean), as an offset and not a factor, though changes within a host were good to 28%."], "members": [{"member": "(+1/0)", "note": "Its own record has further notes. In Cd_Si(+1), Cd has left its site. In Cd_Si(0), Cd has left its site. Its +1 is a form that was reached from a neighbouring charge, 0.87 eV (11% of the gap) under the search's, and other members may have such a form uncounted. r²SCAN's rests on an extended curve.", "HSE06": 1.36, "DD-r²SCAN": 1.64, "HISS": 1.62, "r²SCAN": 0.88}, {"member": "(0/-1)", "note": "Its own record has further notes. In Cd_Si(0), Cd has left its site.", "HSE06": 3.74, "DD-r²SCAN": 4.85, "HISS": 4.56}, {"member": "(-1/-2)", "note": "Its own record has further notes.", "HSE06": 1.25, "DD-r²SCAN": 1.67, "HISS": 1.55}], "agreement": {"margin": 0.03, "all methods": {"on_each_member's_sign": {"agree": 3, "disagree": 0}, "on_each_pair's_order": {"disagree": 0}}, "DD-r²SCAN against HSE06": {"on_each_member's_sign": {"agree": 3, "disagree": 0}, "on_each_pair's_order": {"disagree": 0}, "mean_difference": 0.603, "mean_absolute_difference_as_percent_of_the_mean_size": 28.5, "mean_absolute_difference_in_changes_between_members_as_percent_of_their_mean_size": 33.3}, "HISS against HSE06": {"on_each_member's_sign": {"agree": 3, "disagree": 0}, "on_each_pair's_order": {"agree": 3, "disagree": 0}, "mean_difference": 0.46, "mean_absolute_difference_as_percent_of_the_mean_size": 21.7, "mean_absolute_difference_in_changes_between_members_as_percent_of_their_mean_size": 22.5}}}, {"quantity": "the classical barrier to capturing a hole, in eV, where the level is in the gap and the curves give one under 2.5", "methods_and_checks": ["DFT, in supercells of 120 to 224 sites, with the screened hybrid HSE06, r²SCAN with 1/ε∞ of exact exchange (DD-r²SCAN), the middle-range hybrid HISS and plain r²SCAN. Each has its own band edges and its own curves, along the line between the two charges' minima. A small v is a vacancy. These missed their lab check: half of 16 in HSE06 were 0.12 to 2.3 eV where the measured activation energy is under 0.09, so a high one doesn't show that the real capture is slow."], "members": [{"member": "(+1/0)", "note": "Its own record has further notes. In Cd_Si(+1), Cd has left its site. In Cd_Si(0), Cd has left its site. Its +1 is a form that was reached from a neighbouring charge, 0.87 eV (11% of the gap) under the search's, and other members may have such a form uncounted. DD-r²SCAN's, HISS's and r²SCAN's rest on an extended curve. In HSE06 the carrier moves to other atoms on the way to the valence band, and the curves follow it.", "HSE06": 0.03, "HISS": 0.06, "r²SCAN": 0.01}, {"member": "(0/-1)", "note": "Its own record has further notes. In Cd_Si(0), Cd has left its site. DD-r²SCAN's rests on an extended curve.", "HSE06": 0.02, "HISS": 0.09}, {"member": "(-1/-2)", "note": "Its own record has further notes. HSE06's is not found, as the level stops moving. HISS's rests on an extended curve. In HSE06 the carrier moves to other atoms on the way to the valence band, and the curves follow it."}]}]}